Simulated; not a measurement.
{"formula": "Y2GaSi", "space_group": "Amm2", "property": "orbital make-up of the electronic states", "method": {"name": "r²SCAN, with Löwdin's projections of the states", "program": "our DFT code", "known_error": "In our tests on 61 crystals, our DFT code and VASP agreed within 0.05 eV on a centre and 1 point on a share nine times in ten, but another choice of orbitals often changes a share by 10 to 60% of itself, and typically moves a centre by 0.1 eV, or by 0.3 for an early metal's d and 0.7 for a metal's p."}, "notes": ["Our DFT code projects the states on free atoms' orbitals, made orthogonal by Löwdin's method, and our own script averages over energy, so counts and shares are approximate.", "A shell's centre is the mean energy of the middle 80% of its filled states, over all its element's atoms, and its marks are the means around their 10% and 90% points. Its count includes its share of the bonds, so a formally empty shell has one too.", "Energies are from the Fermi level, and states are counted down to −17 eV. A shell may have gaps between its marks, so its centre is a mean and needn't be a level. Weight in a distant band can pull a mark far out, and the centre too.", "Densities of states are of both spins, and are converged to about 5%, except beside narrow peaks and in dips. Those at the Fermi level are averaged over about 0.1 eV, so beside a steep edge they take in its tail.", "The rest of the states lies in shells that aren't named, such as most elements' outer s, or in no orbital, as between the atoms. Most metals' empty p shells aren't projected on, so their neighbours' counts and shares take in part of that weight.", "The d shell of Y is wide enough to take in part of the neighbours' states, so its weight in the filled states and at the Fermi level can be too high."], "caution": "The crystal's structure or ground state is in some doubt; see the notes after the results.", "structure": {"cell": {"a": 3.945, "b": 4.298, "c": 10.751}, "sites": [["Y", "2a", 0, 0, 0], ["Y", "2b", 0.5, 0, 0.2826], ["Ga", "2a", 0, 0, 0.7148], ["Si", "2b", 0.5, 0, 0.5674]], "relaxed_in": "r²SCAN", "starting_structure": "a calculated one from the Open Quantum Materials Database"}, "values": {"filled_shells": {"Y 4d": {"electrons_per_atom": 2.0, "centre_eV": -1.82, "lower_mark_eV": -6.2, "upper_mark_eV": -0.3}, "Ga 4s": {"electrons_per_atom": 1.1, "centre_eV": -6.51, "lower_mark_eV": -9.2, "upper_mark_eV": -3.1}, "Ga 4p": {"electrons_per_atom": 2.4, "centre_eV": -2.3, "lower_mark_eV": -6.7, "upper_mark_eV": -0.7}, "Si 3p": {"electrons_per_atom": 3.0, "centre_eV": -2.51, "lower_mark_eV": -5.5, "upper_mark_eV": -1.2}}, "states_at_the_fermi_level_per_eV_per_atom": 0.33, "mean_states_per_eV_per_atom_in_ranges_from_the_fermi_level": {"−1.5 to 0 eV": 0.62, "−0.3 to 0 eV": 0.54, "0 to 0.3 eV": 0.33, "0 to 1.5 eV": 0.48}, "shares_at_the_fermi_level_percent": {"Y 4d": 74, "Ga 4p": 13, "Si 3p": 7, "Ga 4s": 1, "the rest": 5}, "states_at_the_fermi_level_per_eV_per_atom_of_its_element": {"Y 4d": 0.49, "Ga 4s": 0.008, "Ga 4p": 0.18, "Si 3p": 0.095}}, "ground_state": {"method": "r²SCAN", "program": "our DFT code", "energy_above_hull_meV_per_atom": 0, "magnetic_order": "antiferromagnetic"}, "notes_on_the_results": {"notes": ["Within 1.5 eV of the Fermi level the density of states, per eV and atom and averaged over about 0.1 eV, is highest (0.96) at the lower end of that range. Within 1.5 eV of the Fermi level it is lowest (0.29) at +0.05 eV.", "The remaining notes are on the crystal's structure and ground state.", "Only some starts reach its moments, and DFT often gives such a metal moments that the real one lacks, so this one's may not be real."]}, "run_times": {"this_property": ["Our DFT code, r²SCAN single point with density of states (8 atoms, 288 k-points, 1,530-point k-mesh for the density of states, spin-polarised): 44 s on 16 vCPUs (AMD EPYC)."]}}